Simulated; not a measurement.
{"formula": "LaGeO3Cl", "space_group": "C2/m", "property": "band gap", "method": {"name": "HSE06, without phonons or spin–orbit coupling, but for the values that name the coupling", "program": "dft", "known_error": "In our tests on crystals other than halides to which it gave 4 to 6 eV, HSE06 missed 14 measured band gaps by 0.4 eV on average, nearly always too narrow, and 28 edges of absorption by as much, either way."}, "notes": ["HSE06's band edges were sought on its k-mesh, at points where the ground state's bands lie at or near their edges, and where its own levels pointed to a narrower gap. So a place that symmetry doesn't fix is usually taken from those bands, and is only rough.", "Coordinates of k are in the reciprocal axes of the conventional cell."], "structure": {"cell": {"a": 9.488, "b": 4.008, "c": 10.577, "beta": 105.13}, "sites": [["La", "4i", 0.2156, 0, 0.2131], ["Ge", "4i", 0.3725, 0, 0.5487], ["O", "4i", 0.1717, 0, 0.4531], ["O", "4i", 0.3466, 0, 0.7142], ["O", "4i", 0.4259, 0, 0.3895], ["Cl", "4i", 0.1143, 0, 0.9041]], "relaxed_in": "r²SCAN", "starting_structure": "a calculated one, made by putting other elements into a structure from the Materials Project or the Crystallography Open Database and relaxing it with the learned potential PET-OMat"}, "values": {"band_gap_eV": 5.78, "gap_type": "indirect", "valence_top_at": "near k = (0.01, 0.38, 0.49)", "conduction_bottom_at": "Γ", "least_direct_gap_eV": 6.05, "least_direct_gap_at": "Γ", "band_gap_with_spin_orbit_eV": 5.78}, "ground_state": {"method": "r²SCAN", "program": "dft", "energy_above_hull_meV_per_atom": 60, "band_gap_eV": 4.66, "magnetic_order": "none"}, "notes_on_the_results": {"notes": ["Spin–orbit coupling doesn't change the gap in r²SCAN on this structure, and so is taken not to change HSE06's."]}, "run_times": {"this_property": ["HSE06 single point with band energies (12 atoms, 30 k-points, bands at 5 k-points): 8 s on 16 vCPUs (AMD EPYC).", "r²SCAN+SOC single point with band energies (12 atoms, 48 k-points, with a search for the band edges over many further k-points): 14 s on 16 vCPUs (Intel Xeon).", "Together these used 5.9 vCPU-minutes.", "Of these, the runs added for a study of the band edges with spin–orbit coupling (methods run: r²SCAN+SOC) used 3.7 vCPU-minutes.", "A calculation may also rest on runs that weren't added for it."]}}